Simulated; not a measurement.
{"formula": "MgIr8", "space_group": "I4/mmm", "property": "plasma frequency and Fermi velocity", "method": {"name": "r²SCAN", "program": "The DFT code and BoltzTraP2 26.3.1", "known_error": "In our tests on 28 metals, its plasma frequencies missed the measured ones by 13% in the median and were mostly too high, most of all in the magnets Fe and FeSn, at 1.7 and 2.6 times the measured."}, "notes": ["BoltzTraP2 interpolated the bands from 2418 irreducible k-points. The sums over the Fermi surface are at 300 K, without spin–orbit coupling. The plasma frequency is Drude's, unscreened. All electrons are taken to have one mean free path λ, which isn't calculated. Correlations that make electrons heavier are left out."], "structure": {"cell": {"a": 8.186, "c": 3.861}, "sites": [["Mg", "2a", 0, 0, 0], ["Ir", "8h", 0.3277, 0.3277, 0], ["Ir", "8i", 0.3319, 0, 0]], "relaxed_in": "r²SCAN", "starting_structure": "a calculated one from the Open Quantum Materials Database"}, "values": {"plasma_frequency_eV": 3.86, "rms_fermi_velocity_1e5_m_per_s": 3.12, "resistivity_times_mean_free_path_1e-16_ohm_m2": 11.4, "lowest_plasma_frequency_eV": 3.16, "highest_plasma_frequency_eV": 4.98, "resistivity_times_mean_free_path_along_best_axis_1e-16_ohm_m2": 7.41, "resistivity_times_mean_free_path_along_worst_axis_1e-16_ohm_m2": 15.6}, "ground_state": {"method": "r²SCAN", "program": "dft", "energy_above_hull_meV_per_atom": 98, "magnetic_order": "none"}, "notes_on_the_results": {"notes": ["The plasma frequency is 3.16 eV in the ab plane and 4.98 along c, with a root mean square of 3.86. On their own k-mesh, these sums have 0.84 states per eV and atom at the Fermi level.", "The resistivity times λ is 15.6 × 10⁻¹⁶ Ω m² in the ab plane and 7.41 along c, with a harmonic mean of 11.4."]}, "run_times": {"this_property": ["r²SCAN single point with band energies, 2 runs (9 atoms, 320 k-points): 23 s (bands at 78 k-points) and 33 s (bands at 159 k-points) on 4 vCPUs (Intel Xeon).", "r²SCAN single point with band energies, 9 runs (9 atoms, 320 k-points): from 10 s (bands at 320 k-points) to 36 s (bands at 806 k-points) on 16 vCPUs, summing to 3.4 min.", "BoltzTraP2, band interpolation and Boltzmann transport, 5 runs (9 atoms, 12 bands): from 4 s (78 irreducible k-points) to 39 s (2,418 irreducible k-points) on 4 vCPUs (Intel Xeon), summing to 63 s.", "Together these used 62 vCPU-minutes."]}}